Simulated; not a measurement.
{"subject": "3C-SiC with Cd on 3.12% of the Si sites (1.5×10²¹ cm⁻³)", "series": ["Dopants on 3.12% of the Si sites of 3C-SiC (1.5×10²¹ cm⁻³)", "Cd on Si in 3C-SiC"], "host": {"name": "3C-SiC", "space_group": "F-43m", "conventional_vectors_ang": {"a": [4.357, 0.0, 0.0], "b": [0.0, 0.0, 4.357], "c": [0.0, -4.357, 0.0]}, "about": "Its lattice was relaxed beforehand in our DFT code, with r²SCAN.", "conduction_edge_at": "X", "valence_edge_at": "Γ"}, "cell": {"about": "One neutral dopant in a periodic cell with the undoped lattice, so the dopants form an ordered array, all of them substitutional, with no pairs, clusters or compensating defects. It doesn't show whether so much can be dissolved, or how much of it would be active in a real sample. In particular, one neutral dopant can't form a negative DX centre by taking another's electron.", "formula": "Si31C32Cd", "nearest_dopants_apart_ang": 8.7, "vectors_ang": [[8.713, 0.0, 0.0], [0.0, 8.713, 0.0], [0.0, 0.0, 8.713]]}, "structure": {"method": "r²SCAN in VASP 6.6.1 (our patched build), on a k-mesh of 3×3×3, through Γ, with our own optimiser. PBEsol first relaxed 6 starts with no symmetry in a cell of 64 atoms: the dopant on its site, with its neighbours moved out or in, with a bond broken in either of two ways, and shaken. r²SCAN then relaxed the lowest few there, each with the symmetry that it nearly had, and the best once more with no symmetry and a bond stretched. A form with less symmetry is taken only if it's lower by about 0.03 eV. In r²SCAN, a dopant whose valence differs from the replaced atom's began with a moment, and unless one is given lost it, or was lower without it. A hybrid's own relaxation, which wasn't run, might trap a carrier that this leaves free.", "site": "Si site, beside 4 C", "point_group": "-43m", "keeps_the_site's_symmetry": true, "dopant's_move_ang": 0.0, "bonds_ang": ["C 2.156", "C 2.156", "C 2.156", "C 2.156"], "moment_bohr_magnetons": 2.0, "the_replaced_atom's_bonds_ang": ["C 1.887", "C 1.887", "C 1.887", "C 1.887"], "atoms_near_the_dopant_ang": ["Cd 0.000 0.000 0.000", "C 1.245 -1.245 -1.245", "C 1.245 1.245 1.245", "C -1.245 -1.245 1.245", "C -1.245 1.245 -1.245", "Si 0.002 2.202 2.202", "Si -0.002 2.202 -2.202", "Si -0.002 -2.202 2.202", "Si 0.002 -2.202 -2.202", "Si 2.202 0.002 2.202", "Si 2.202 -0.002 -2.202", "Si 2.202 2.202 0.002", "Si 2.202 -2.202 -0.002", "Si -2.202 -0.002 2.202", "Si -2.202 0.002 -2.202", "Si -2.202 2.202 -0.002", "Si -2.202 -2.202 0.002", "C 1.090 -1.090 3.270", "C 1.090 1.090 -3.270", "C 1.090 3.270 -1.090", "C 1.090 -3.270 1.090", "C 3.270 -1.090 1.090", "C 3.270 1.090 -1.090", "C -3.270 -1.090 -1.090", "C -3.270 1.090 1.090", "C -1.090 -1.090 -3.270", "C -1.090 1.090 3.270", "C -1.090 3.270 1.090", "C -1.090 -3.270 -1.090"]}, "lattice_strain": {"method": "r²SCAN in VASP 6.6.1 (our patched build): the doped cell's stress, less the undoped cell's and corrected for the plane waves' cutoff and the forces left on its atoms, over the host's stiffness. This is the strain that would free the cell, to first order, averaged over the dopant's orientations. It includes the free carriers' own effect. The bands below are at the undoped lattice, and the gap's further change is the undoped host's under this strain, in r²SCAN.", "known_error": "Against measured lattices, for 17 dopants in Si, Ge, diamond, GaAs, GaSb and two oxides, the median error in the strain over the dopants' density was 0.25 Å³, or 9%, with every sign right, which passed our check. In those oxides, Nb's in SrTiO₃ was 1% too large, and Sn's in In₂O₃ 37% too small. It has no layered host.", "mean_linear_strain_percent": 0.518, "linear_strain_over_the_dopants'_density_ang3": 3.43, "gap's_further_change_eV": 0.01}, "bands": {"method": "Each method is a self-consistent run in VASP 6.6.1 (our patched build) on the structure above, with a Gaussian smearing of 0.08 eV and no spin–orbit coupling. Our own script unfolds its orbitals by projecting them on the host's Bloch states. A doped cell's band edge is where most of the weight of the host's edge state has gone, so the dopant's own states may lie in the gap beyond it. Where the dopant splits degenerate states, an edge or valley is the mean of those that fold onto one k-point of the cell. Changes are from the same cell with no dopant, and an edge's own shift is against the mean potential at the cores of the host's atoms beyond the dopant's neighbours. A share on an atom is that of the weight within all the atoms' spheres. Carriers count as free where over half of their orbital (or 35%, if that gives a whole number of them) lies on the host's few states nearest the edge, or nearly all on its nearest dozen, and the edge itself holds some. Two filled orbitals that share one such state evenly count as one. The plane waves reach 430 eV, with the PAW files C_GW, Cd_GW and Si_GW. Levels are from the doped cell's valence edge, and their ranges are over the k-points that were run. The dopant's own are the states with over a quarter of their weight on it, within the energies that were looked at. For these levels, an edge that isn't well defined is taken as the undoped cell's, aligned by the potential at the cores, or, in a cell with no free carriers or partly filled band, as its lowest empty level, if that is higher.", "known_error": "Which of a dopant's carriers are bound, and its own levels, weren't checked against measurements, and one dopant in a cell can't be a mixture of charge states. Mo on 6.25% of In₂O₃'s In sites has no free electrons here in HSE06, though measured Mo-doped films have 2 to 5×10²⁰ cm⁻³. In our tests on F in ZnO and Al in Si, a cutoff of 620 eV with finer grids moved the meta-GGAs' change of gap, Fermi level and mass by at most 1%. For Al in 54 atoms of Si, a finer k-mesh moved HSE06's by 3%, 1% and under 1%. The array's shape matters. For 147 dopants in two shapes of cell, scaled to one concentration, r²SCAN's change of gap differed by a median of 0.012 eV (28% of it), and for one in ten by over 0.04 eV, or more than its own size.", "HSE06, a screened hybrid": {"k_mesh": "2×2×2, shifted off Γ", "spin": "It was started with a moment, and the array's moments are all parallel. An edge's level is the two spins' mean.", "outcome": "It gives no free carriers.", "moment_bohr_magnetons": {"cell": 2.0, "in_the_dopant's_sphere": 0.19, "in_its_neighbours'": 0.7}, "undoped_gap_eV": 2.223, "conduction_edge": {"shift_eV": 0.181, "weight_kept_percent": 92, "on_the_dopant_percent": 3.6, "minority_spin_over_majority_eV": 0.022}, "valence_edge": {"note": "It isn't well defined, since the dopant spreads its weight over levels that lie well apart.", "split_in_the_majority_spin_between": [{"shift_eV": -0.415, "weight_percent": 39}, {"shift_eV": 0.224, "weight_percent": 56}]}, "gap_between_the_cell's_filled_and_empty_bands_at_the_k_points_run_eV": -0.209, "impurity_bands_in_the_gap": [{"spin": "majority", "range_at_its_few_k_points_eV": [-0.03, 0.22], "on_the_dopant_percent": 13, "on_its_neighbours_percent": 32, "can_hold_electrons": 2}, {"spin": "minority", "range_at_its_few_k_points_eV": [0.48, 1.17], "on_the_dopant_percent": 22, "on_its_neighbours_percent": 43, "can_hold_electrons": 1}, {"spin": "minority", "range_at_its_few_k_points_eV": [0.96, 1.17], "on_the_dopant_percent": 18, "on_its_neighbours_percent": 39, "can_hold_electrons": 2}], "energies_looked_at_eV": [-1.3, 5.9], "notes": ["The cell's own gap is negative, as its filled and empty bands overlap.", "Its k-mesh is too coarse to give a wide band's mean level or filling, and may part one such band into several entries."]}, "r²SCAN, a meta-GGA": {"k_mesh": "6×6×6, shifted off Γ", "spin": "It was started with a moment, and the array's moments are all parallel. An edge's level is the two spins' mean.", "outcome": "It gives no free carriers.", "moment_bohr_magnetons": {"cell": 2.0, "in_the_dopant's_sphere": 0.19, "in_its_neighbours'": 0.67}, "undoped_gap_eV": 1.72, "conduction_edge": {"shift_eV": 0.186, "weight_kept_percent": 92, "on_the_dopant_percent": 4.0, "minority_spin_over_majority_eV": 0.024}, "valence_edge": {"note": "It isn't well defined, since the dopant spreads its weight over levels that lie well apart.", "split_in_the_majority_spin_between": [{"shift_eV": -0.377, "weight_percent": 43}, {"shift_eV": 0.26, "weight_percent": 51}]}, "gap_between_the_cell's_filled_and_empty_bands_at_the_k_points_run_eV": -0.195, "impurity_bands_in_the_gap": [{"spin": "majority", "mean_eV": 0.14, "range_eV": [0.03, 0.26], "filled_percent": 100, "on_the_dopant_percent": 14, "on_its_neighbours_percent": 33, "can_hold_electrons": 2}, {"spin": "minority", "mean_eV": 0.34, "range_eV": [0.16, 0.81], "filled_percent": 92, "on_the_dopant_percent": 20, "on_its_neighbours_percent": 42, "can_hold_electrons": 1}, {"spin": "minority", "mean_eV": 0.71, "range_eV": [0.61, 0.81], "filled_percent": 4, "on_the_dopant_percent": 18, "on_its_neighbours_percent": 38, "can_hold_electrons": 2}], "energies_looked_at_eV": [-1.3, 5.4], "notes": ["The cell's own gap is negative, as its filled and empty bands overlap."]}, "TASK, a meta-GGA made for band gaps": {"k_mesh": "6×6×6, shifted off Γ", "spin": "It was started with a moment, and the array's moments are all parallel. An edge's level is the two spins' mean.", "outcome": "It gives no free carriers.", "moment_bohr_magnetons": {"cell": 2.0, "in_the_dopant's_sphere": 0.2, "in_its_neighbours'": 0.71}, "undoped_gap_eV": 1.99, "conduction_edge": {"shift_eV": 0.195, "weight_kept_percent": 93, "on_the_dopant_percent": 3.9, "minority_spin_over_majority_eV": 0.017}, "valence_edge": {"note": "It isn't well defined, since the dopant spreads its weight over levels that lie well apart.", "split_in_the_majority_spin_between": [{"shift_eV": -0.396, "weight_percent": 45}, {"shift_eV": 0.278, "weight_percent": 50}]}, "gap_between_the_cell's_filled_and_empty_bands_at_the_k_points_run_eV": -0.202, "impurity_bands_in_the_gap": [{"spin": "majority", "mean_eV": 0.16, "range_eV": [0.04, 0.28], "filled_percent": 100, "on_the_dopant_percent": 14, "on_its_neighbours_percent": 33, "can_hold_electrons": 2}, {"spin": "minority", "mean_eV": 0.34, "range_eV": [0.15, 0.83], "filled_percent": 92, "on_the_dopant_percent": 21, "on_its_neighbours_percent": 42, "can_hold_electrons": 1}, {"spin": "minority", "mean_eV": 0.72, "range_eV": [0.63, 0.83], "filled_percent": 4, "on_the_dopant_percent": 18, "on_its_neighbours_percent": 38, "can_hold_electrons": 2}], "energies_looked_at_eV": [-1.1, 5.7], "notes": ["The cell's own gap is negative, as its filled and empty bands overlap."]}, "LAK, a meta-GGA made for gaps and bonding": {"k_mesh": "6×6×6, shifted off Γ", "spin": "It was started with a moment, and the array's moments are all parallel. An edge's level is the two spins' mean.", "outcome": "It gives no free carriers to the host's bands. The Fermi level lies in a partly filled band of the dopant's own making.", "moment_bohr_magnetons": {"cell": 2.0, "in_the_dopant's_sphere": 0.2, "in_its_neighbours'": 0.69}, "undoped_gap_eV": 2.134, "conduction_edge": {"shift_eV": 0.164, "weight_kept_percent": 93, "on_the_dopant_percent": 3.6, "minority_spin_over_majority_eV": 0.008}, "valence_edge": {"note": "It isn't well defined, since the dopant spreads its weight over levels that lie well apart.", "split_in_the_majority_spin_between": [{"shift_eV": -0.361, "weight_percent": 49}, {"shift_eV": 0.322, "weight_percent": 46}]}, "impurity_bands_in_the_gap": [{"spin": "majority", "mean_eV": 0.21, "range_eV": [0.11, 0.32], "filled_percent": 100, "on_the_dopant_percent": 15, "on_its_neighbours_percent": 34, "can_hold_electrons": 2}, {"spin": "minority", "mean_eV": 0.45, "range_eV": [0.28, 0.9], "filled_percent": 92, "on_the_dopant_percent": 21, "on_its_neighbours_percent": 43, "can_hold_electrons": 1}, {"spin": "minority", "mean_eV": 0.8, "range_eV": [0.72, 0.9], "filled_percent": 4, "on_the_dopant_percent": 18, "on_its_neighbours_percent": 39, "can_hold_electrons": 2}], "energies_looked_at_eV": [-1.3, 5.8]}, "agreement": "The methods agree on the number of free carriers."}, "run_times": ["PBEsol relaxation of a doped cell in VASP, 6 runs (64 atoms): 123 to 278 s each on 8 vCPUs (AMD EPYC, Intel Xeon).", "r²SCAN relaxation of a doped cell in VASP (64 atoms): 478 s on 16 vCPUs (AMD EPYC).", "r²SCAN relaxation of a doped cell in VASP (64 atoms): 1,067 s on 32 vCPUs (Intel Xeon).", "r²SCAN stress of the doped cell in VASP (64 atoms): 497 s on 16 vCPUs (Intel Xeon).", "r²SCAN stress of the undoped cell in VASP (64 atoms): 583 s on 8 vCPUs (AMD EPYC).", "r²SCAN bands of the doped cell in VASP (64 atoms): 335 s on 32 vCPUs (AMD EPYC).", "r²SCAN bands of the undoped cell in VASP (64 atoms): 522 s on 16 vCPUs (AMD EPYC).", "TASK bands of the doped cell in VASP (64 atoms): 382 s on 32 vCPUs (AMD EPYC).", "TASK bands of the undoped cell in VASP (64 atoms): 516 s on 16 vCPUs (AMD EPYC).", "LAK bands of the doped cell in VASP (64 atoms): 478 s on 32 vCPUs (Intel Xeon).", "LAK bands of the undoped cell in VASP (64 atoms): 555 s on 16 vCPUs (AMD EPYC).", "HSE06 bands of the doped cell in VASP (64 atoms): 2,592 s on 32 vCPUs (AMD EPYC).", "HSE06 bands of the undoped cell in VASP (64 atoms): 884 s on 32 vCPUs (AMD EPYC)."]}